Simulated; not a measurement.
{"formula": "SbAsTe3", "space_group": "C2/m", "property": "refractive index and optical absorption", "method": {"name": "r²SCAN with spin–orbit coupling, by independent particles, with the shift that would give HSE06's gap without the coupling, and without excitons, local fields or phonons", "program": "dft", "known_error": "In our tests it missed 15 measured gaps of compounds of Tl, Pb or Bi by 0.4 eV on average, mostly too low, and eight refractive indices were 4% too high."}, "notes": ["Each transition is smeared by 0.1 eV, which limits how well an onset is placed.", "Local fields would lower the index and the absorption most for light polarised perpendicular to its chains.", "The remaining notes are on the crystal's structure and ground state.", "The ground state's two gaps alone don't show whether spin–orbit coupling has inverted the bands.", "Without spin–orbit coupling, a narrow gap in r²SCAN+rVV10 of a compound of Sb, Te, Hg or Tl can be too wide as well as too narrow.", "With spin–orbit coupling a gap in r²SCAN+rVV10 is usually too narrow, unless the bands are inverted, so it needn't be nearer the real one than the gap without."], "values": {"refractive_index_at_long_wavelengths": 5.92, "electronic_permittivity": 35.0, "refractive_index_at_589_nm": 4.84, "refractive_index_at_589_nm_by_polarisation": {"along b": 4.03, "nearly perpendicular to the ab plane": 5.06, "at 3° from a": 5.67}, "birefringence_at_long_wavelengths": 1.866, "birefringence_at_589_nm": 1.636, "abbe_number": null, "onset_of_direct_absorption_at_1_per_μm_eV": 0.51, "onset_above_band_gap_eV": 0.12, "onset_of_direct_absorption_at_10_per_μm_eV": 0.92, "direct_absorption_at_589_nm_per_μm": 82, "efficiency_of_an_ideal_solar_cell_0.5_μm_thick_by_direct_absorption_percent": 8.8}, "structure": {"cell": {"a": 14.746, "b": 4.151, "c": 10.344, "beta": 96.66}, "sites": [["Sb", "4i", 0.1984, 0, 0.1413], ["As", "4i", 0.3795, 0, 0.5556], ["Te", "4i", 0.0323, 0, 0.3021], ["Te", "4i", 0.2201, 0, 0.6518], ["Te", "4i", 0.381, 0, 0.0456]], "relaxed_in": "r²SCAN+rVV10", "starting_structure": "a calculated one, made by putting other elements into a structure from the Materials Project or the Crystallography Open Database and relaxing it with the learned potential PET-OMat"}, "ground_state": {"method": "r²SCAN+rVV10", "program": "dft", "energy_above_hull_meV_per_atom": 16, "magnetic_order": "none"}, "notes_on_the_results": {"notes": ["Every transition is moved up by 0.20 eV, which without the coupling would make the least direct gap 0.64 eV, as in HSE06. The coupling narrows r²SCAN's least direct gap by 0.13 eV, to 0.31 eV, which the shift makes 0.51 eV. It narrows r²SCAN's band gap by 0.11 eV, and the same change turns the 0.49 eV in HSE06 into 0.39 eV.", "Some polarisation reaches 1 per μm at 0.51 eV, and at 0.65 eV all of them do, a spread of 0.14 eV. The first polarisation lies along b and the last at 10° from a, 90° apart.", "Up to 8 eV, the mean ε₂, smoothed, has a peak of 38 at 2.1 eV.", "Light of 589 nm lies above the direct gap, so the index there is the real part of a complex one, which we haven't tested and which can change fast with the wavelength. The mean index doesn't rise from 656 nm to 486, where it is 5.35 and 3.65, so it has no Abbe number.", "Sunlight (AM1.5G) offers 67.1 mA/cm² above the band gap of 0.39 eV, of which a film 500 nm thick on a mirror, with no reflection at its front, absorbs 66.3 by direct transitions. With only the radiative loss of a perfect absorber with that gap, a film's efficiency would be 8.8%.", "Without the coupling, by the same functional and shift, absorption would reach 1 per μm at 0.64 eV, which is 0.15 eV above its band gap of 0.49 eV; the spread between polarisations would be 0.14 eV; at 589 nm the absorption would be 84 per μm and the index 5.09; a film's efficiency would be 13.1%.", "The onsets share the error of HSE06's gap. In our tests on 27 semiconductors to which it gave under 1 eV, HSE06 missed the measured gap by 0.2 eV on average.", "The remaining notes are on the crystal's structure and ground state.", "Another structure of this formula, one from Alexandria in space group Pnma, lies 6 meV per atom below the crystal."]}, "run_times": {"this_property": ["r²SCAN single point, 2 runs (10 atoms): 13 s (36 k-points) and 13 s (120 k-points) on 4 vCPUs.", "r²SCAN single point with band energies, 5 runs (10 atoms, 96 k-points): from 8 s (bands at 15 k-points) to 57 s (bands at 57 k-points) on 4 vCPUs, summing to 2.2 min.", "HSE06 single point with band energies, 4 runs (10 atoms, 60 k-points): from 37 s (bands at 14 k-points) to 87 s (bands at 15 k-points) on 16 vCPUs, summing to 3.6 min.", "r²SCAN+SOC single point with band energies (10 atoms, 60 k-points, with a search for the band edges over many further k-points): 16 s on 16 vCPUs (AMD EPYC).", "r²SCAN+SOC ground state and band symmetries (10 atoms, 144 k-points): 70 s on 16 vCPUs (AMD EPYC).", "r²SCAN+SOC single point with independent-particle optics (10 atoms, 108 k-points, 864-point k-mesh for the optics, 110 empty bands): 30 min on 16 vCPUs (AMD EPYC).", "r²SCAN single point with independent-particle optics (10 atoms, 108 k-points, 864-point k-mesh for the optics, 55 empty bands): 83 s on 16 vCPUs (AMD EPYC).", "r²SCAN single point with independent-particle optics (10 atoms, 108 k-points, 55 empty bands): 9.7 min on 4 vCPUs (AMD EPYC).", "Together these used 10 vCPU-hours."]}}